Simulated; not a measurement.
{"material": "amorphous Mg₀.₈Si₀.₂O₀.₇₃N₀.₃₁ on monolayer MoS₂", "family": "amorphous insulators on monolayer channels", "design": {"channel": "MoS2", "host": "Mg", "guest": "Si", "share": 0.2, "nitrogen": 0.3}, "what": "one periodic stack of amorphous Mg₀.₈Si₀.₂O₀.₇₃N₀.₃₁ and monolayer MoS₂, with two interfaces", "formula": "Mg58Mo12H8N24O56S24Si15", "method": "A stack is periodic, with one perfect trigonal prismatic sheet of 12 formula units between the two faces of a film of the insulator. The film was melted and quenched alone by the learned potential PET-MAD, with every mass set to 25 u, and four hydrogens on each face, which extra anions balance (two H₂O in an oxide). Restraints kept it within 21 Å, the anions apart, and each hydrogen on an anion near its face. That potential, with D3's dispersion, laid the sheet on the film and set the stack's height. Then r²SCAN+rVV10 relaxed its atoms for up to about eight steps at Γ, and r²SCAN at one other k-point lined up the sheet and the film's middle by the potentials at their atoms. The insulator's edges are medians over 6 cells of the glass alone, which PET-MAD quenched and r²SCAN relaxed. They are from PBE0 with 1/ε∞ of exact exchange, in one snapshot of PET-MAD's zero-point and 300 K vibrations. The sheet is cut from the 2H crystal, as r²SCAN+rVV10 relaxes that. Its edges are the free sheet's in HSE06, each moved as spin–orbit coupling moves r²SCAN's. The code is our DFT code, but for the crystal, the spin–orbit shifts and the glass's ε∞, which are VASP's.", "check_against_measurements": {"summary": "This method failed its check, against 20 barriers for holes by photoemission on MoS₂ and WS₂ of one or more layers. A change of insulator was 1.31 eV off (root mean square), where 0.5 was allowed and predicting no change gives 1.28. The values were 1.0 eV off, and the worst, one each of TiO₂ and ZnO, 2.5 eV. Three changes of channel on silica were 0.95 eV off, against 0.57. Six conduction edges by internal photoemission were from 0.4 eV too low to 1.4 eV too high. These figures are from before hydrogen was tethered to the anions in the melt. The channel's gap, which the barrier for electrons subtracts, is unchecked, as are the density, the permittivity and the bonds.", "properties": {}}, "caveats": ["The barriers rest on the dipoles of the film's faces, which the potential and the assumed amount of hydrogen set, and the standard errors leave that out. The potential feels no long-range field, and nothing keeps a film unpolarised. So a stack's barriers are for the film's middle, between faces whose own can differ by 2 eV. An insulator that is grown on a sheet may meet it quite differently, and its screening of the sheet's gap isn't included.", "A stack has a gap if r²SCAN gives it over 0.3 eV at its one k-point. The others are averaged in, and the mean is unsound if they are the majority.", "By our own rule, a cell is partly crystallised if its cations' strongest Bragg peak is over half a perfect crystal's. Glassy ones have 0.15 to 0.4 of it, and some lie between.", "The hybrid's gaps of these glasses can miss those of real films by about 2 eV either way. Silica's is 9.9 eV against a measured 8.9 (Afanas'ev and Stesmans, 2000).", "The quick quench leaves defects in some films, such as molecules of water, or silicon with under four anions."], "this_stack": {"electron_barrier_ev": null, "hole_barrier_ev": null, "r2scan_gap_at_one_k_point_ev": 0.076}, "mean_of_all_stacks": {"electron_barrier_ev": null, "hole_barrier_ev": null, "percent_with_a_gap": 31.25}, "partly_crystallised": false, "strongest_bragg_peak_of_the_cations": 0.147, "closest_pair_across_without_hydrogen": {"atoms": "S–O", "angstrom": 2.75}, "hydrogens_on_no_anion": 0, "oxygens_with_two_or_more_hydrogens": 0, "silicons_with_under_four_anions": 0, "quench_ps": 15.3, "structure_from_learned_potential": {"lattice_angstrom": [[11.0, 0.0, 0.0], [-5.5, 9.526, 0.0], [0.0, 0.0, 26.449]], "sites_fractional": [["Mo", 0.168, 0.6483, 0.0538], ["S", 0.8349, 0.3128, 0.9968], ["S", 0.8323, 0.3138, 0.113], ["Mo", 0.3353, 0.9811, 0.0519], ["S", 0.0012, 0.6464, 0.9949], ["S", 0.0014, 0.6497, 0.1122], ["Mo", 0.1677, 0.1495, 0.0519], ["S", 0.8314, 0.8127, 0.9943], ["S", 0.8342, 0.8152, 0.1112], ["Mo", 0.3332, 0.4805, 0.0538], ["S", 0.0005, 0.1496, 0.9939], ["S", 0.0011, 0.1461, 0.112], ["Mo", 0.5001, 0.8134, 0.0529], ["S", 0.1667, 0.4814, 0.9955], ["S", 0.1678, 0.4821, 0.1131], ["Mo", 0.4997, 0.3149, 0.053], ["S", 0.1687, 0.9821, 0.9929], ["S", 0.1706, 0.9847, 0.1096], ["Mo", 0.6661, 0.6472, 0.0533], ["S", 0.334, 0.3164, 0.9939], ["S", 0.3327, 0.3135, 0.1121], ["Mo", 0.8346, 0.9815, 0.0523], ["S", 0.4989, 0.6457, 0.995], ["S", 0.5007, 0.648, 0.1122], ["Mo", 0.6669, 0.146, 0.0534], ["S", 0.3335, 0.8125, 0.994], ["S", 0.3348, 0.8167, 0.1118], ["Mo", 0.8339, 0.4813, 0.0542], ["S", 0.5027, 0.1492, 0.9939], ["S", 0.5002, 0.1478, 0.1112], ["Mo", 0.0014, 0.8151, 0.0523], ["S", 0.6677, 0.4811, 0.9946], ["S", 0.6658, 0.4816, 0.1124], ["Mo", 0.0015, 0.314, 0.0545], ["S", 0.6666, 0.9806, 0.9939], ["S", 0.6687, 0.9791, 0.1104], ["O", 0.965, 0.9104, 0.8858], ["Mg", 0.6436, 0.9376, 0.599], ["Mg", 0.2733, 0.5888, 0.3064], ["Mg", 0.575, 0.8458, 0.8093], ["Mg", 0.3264, 0.1319, 0.2673], ["Mg", 0.2126, 0.0568, 0.5454], ["O", 0.404, 0.1828, 0.7994], ["Mg", 0.8474, 0.5592, 0.3116], ["N", 0.2049, 0.8877, 0.7923], ["O", 0.1343, 0.6996, 0.6036], ["Mg", 0.9181, 0.0612, 0.5275], ["Mg", 0.0781, 0.9173, 0.3588], ["N", 0.1948, 0.1288, 0.3825], ["Mg", 0.4734, 0.2308, 0.5919], ["O", 0.1438, 0.7374, 0.8733], ["Mg", 0.6728, 0.0254, 0.4763], ["Mg", 0.0282, 0.5277, 0.8689], ["O", 0.4447, 0.2555, 0.3273], ["O", 0.8407, 0.4518, 0.8962], ["O", 0.8943, 0.2492, 0.6417], ["O", 0.3155, 0.0351, 0.6075], ["O", 0.5042, 0.5924, 0.5307], ["N", 0.0826, 0.4459, 0.4278], ["Si", 0.7232, 0.5592, 0.7758], ["Mg", 0.8103, 0.4291, 0.4422], ["Mg", 0.5738, 0.4038, 0.2726], ["Mg", 0.0064, 0.7826, 0.4818], ["N", 0.9191, 0.2174, 0.2895], ["O", 0.2076, 0.9226, 0.4939], ["O", 0.9519, 0.9751, 0.7254], ["O", 0.5498, 0.1222, 0.505], ["Mg", 0.4935, 0.5526, 0.8455], ["O", 0.0628, 0.3538, 0.8748], ["O", 0.041, 0.2146, 0.4818], ["O", 0.8052, 0.2336, 0.4536], ["Si", 0.3184, 0.4008, 0.6477], ["O", 0.1919, 0.1424, 0.8533], ["N", 0.691, 0.7864, 0.6377], ["O", 0.0217, 0.8256, 0.6578], ["O", 0.2086, 0.3987, 0.3288], ["O", 0.6621, 0.5746, 0.3105], ["Mg", 0.8212, 0.0729, 0.236], ["Mg", 0.5936, 0.2209, 0.3637], ["Mg", 0.8883, 0.8312, 0.5919], ["O", 0.6349, 0.9332, 0.7364], ["N", 0.8623, 0.675, 0.7439], ["N", 0.3272, 0.393, 0.7969], ["Mg", 0.8297, 0.7991, 0.692], ["Mg", 0.6744, 0.4292, 0.8662], ["Si", 0.7464, 0.2398, 0.6484], ["Mg", 0.1633, 0.0401, 0.6473], ["N", 0.1252, 0.5785, 0.7922], ["Si", 0.9685, 0.2743, 0.4431], ["O", 0.4689, 0.2602, 0.224], ["Mg", 0.6243, 0.5155, 0.382], ["Mg", 0.6624, 0.5897, 0.4961], ["O", 0.8159, 0.9581, 0.4636], ["Si", 0.5311, 0.9754, 0.7056], ["O", 0.0626, 0.6122, 0.6926], ["O", 0.5242, 0.661, 0.7722], ["Mg", 0.1226, 0.1641, 0.7356], ["Mg", 0.0988, 0.1992, 0.3154], ["O", 0.0073, 0.6225, 0.4499], ["Si", 0.9959, 0.9101, 0.2554], ["N", 0.9643, 0.7905, 0.3014], ["N", 0.4782, 0.0676, 0.7368], ["O", 0.6837, 0.2872, 0.6002], ["Mg", 0.3896, 0.9303, 0.5105], ["O", 0.4057, 0.8199, 0.6835], ["Mg", 0.05, 0.2248, 0.6167], ["Si", 0.5131, 0.2498, 0.486], ["O", 0.2285, 0.6294, 0.5059], ["Si", 0.3681, 0.2499, 0.3837], ["Mg", 0.5617, 0.6121, 0.6004], ["O", 0.311, 0.9403, 0.2596], ["O", 0.1953, 0.2406, 0.669], ["N", 0.6704, 0.4045, 0.4964], ["N", 0.2255, 0.8584, 0.3721], ["Mg", 0.5404, 0.7379, 0.6965], ["N", 0.637, 0.0635, 0.2213], ["O", 0.471, 0.3662, 0.8715], ["O", 0.7572, 0.4042, 0.2559], ["O", 0.7456, 0.4226, 0.3732], ["Mg", 0.5929, 0.2756, 0.7532], ["N", 0.5739, 0.4608, 0.7391], ["O", 0.2235, 0.0563, 0.7228], ["O", 0.8515, 0.5753, 0.6277], ["N", 0.9589, 0.4434, 0.529], ["O", 0.751, 0.4267, 0.7956], ["Mg", 0.4989, 0.9536, 0.2765], ["Mg", 0.1379, 0.5302, 0.5755], ["Si", 0.2236, 0.7501, 0.8182], ["Mg", 0.5463, 0.7438, 0.4007], ["N", 0.3574, 0.5218, 0.6978], ["O", 0.8493, 0.9115, 0.2457], ["Mg", 0.0204, 0.3723, 0.3454], ["Mg", 0.9897, 0.116, 0.8485], ["O", 0.698, 0.6078, 0.8335], ["Mg", 0.939, 0.5303, 0.7508], ["N", 0.4592, 0.1951, 0.4231], ["Mg", 0.6636, 0.4563, 0.6662], ["Mg", 0.7601, 0.7759, 0.3057], ["N", 0.474, 0.4087, 0.626], ["N", 0.3818, 0.2376, 0.5231], ["O", 0.4177, 0.4128, 0.3991], ["Mg", 0.4154, 0.8833, 0.3859], ["O", 0.7312, 0.3263, 0.6962], ["N", 0.2306, 0.4222, 0.5982], ["Mg", 0.1426, 0.4006, 0.8044], ["N", 0.0349, 0.0394, 0.5817], ["Mg", 0.2685, 0.0084, 0.427], ["Si", 0.0151, 0.674, 0.6456], ["Si", 0.7975, 0.8414, 0.4192], ["Mg", 0.0358, 0.087, 0.4282], ["O", 0.9568, 0.192, 0.3893], ["O", 0.574, 0.7347, 0.8777], ["Mg", 0.1436, 0.9252, 0.8627], ["Mg", 0.7564, 0.2514, 0.5327], ["N", 0.06, 0.5607, 0.3111], ["O", 0.0583, 0.8714, 0.2046], ["O", 0.4929, 0.8603, 0.455], ["O", 0.8521, 0.7046, 0.5331], ["O", 0.9659, 0.8769, 0.4226], ["Mg", 0.4305, 0.7133, 0.5132], ["Mg", 0.7744, 0.8029, 0.8595], ["N", 0.7435, 0.8839, 0.3648], ["Mg", 0.8389, 0.042, 0.7581], ["O", 0.7536, 0.0695, 0.5462], ["Mg", 0.356, 0.3943, 0.5465], ["Mg", 0.3261, 0.8624, 0.6169], ["Mg", 0.049, 0.8623, 0.7413], ["Mg", 0.6302, 0.2428, 0.2117], ["O", 0.3551, 0.6696, 0.3757], ["Mg", 0.2387, 0.6288, 0.7178], ["Si", 0.3423, 0.2683, 0.8326], ["Mg", 0.2758, 0.4673, 0.3965], ["O", 0.124, 0.0677, 0.2717], ["O", 0.4183, 0.745, 0.2672], ["O", 0.5765, 0.0377, 0.3447], ["Si", 0.3275, 0.0371, 0.7623], ["Si", 0.0715, 0.5355, 0.4824], ["Mg", 0.1313, 0.6496, 0.3874], ["Mg", 0.7814, 0.0764, 0.3455], ["Mg", 0.9256, 0.3919, 0.2604], ["O", 0.4501, 0.8497, 0.5664], ["O", 0.7883, 0.965, 0.826], ["O", 0.3871, 0.8012, 0.819], ["N", 0.6741, 0.6749, 0.4302], ["Mg", 0.8278, 0.516, 0.5546], ["O", 0.0124, 0.2129, 0.7806], ["O", 0.6251, 0.0629, 0.6545], ["Si", 0.4405, 0.4975, 0.7488], ["Mg", 0.148, 0.775, 0.2972], ["H", 0.2955, 0.9244, 0.2237], ["H", 0.9936, 0.7897, 0.1857], ["H", 0.5881, 0.0027, 0.1906], ["H", 0.4349, 0.7305, 0.2326], ["H", 0.5361, 0.7624, 0.9051], ["H", 0.8362, 0.4153, 0.9296], ["H", 0.9639, 0.9061, 0.9223], ["H", 0.1107, 0.3631, 0.9063]]}, "structure_after_r2scan": {"lattice_angstrom": [[11.0, 0.0, 0.0], [-5.5, 9.526, 0.0], [0.0, 0.0, 26.449]], "sites_fractional": [["Mo", 0.1833, 0.6178, 0.0529], ["S", 0.8507, 0.284, 0.995], ["S", 0.8486, 0.2832, 0.1124], ["Mo", 0.3512, 0.9509, 0.0506], ["S", 0.0164, 0.6159, 0.994], ["S", 0.017, 0.6189, 0.112], ["Mo", 0.1841, 0.1181, 0.052], ["S", 0.8475, 0.7816, 0.9942], ["S", 0.8498, 0.7837, 0.1108], ["Mo", 0.3494, 0.4492, 0.0534], ["S", 0.0165, 0.1188, 0.9936], ["S", 0.0171, 0.116, 0.1119], ["Mo", 0.5167, 0.7832, 0.0523], ["S", 0.1835, 0.4503, 0.9947], ["S", 0.1831, 0.451, 0.1124], ["Mo", 0.5147, 0.2837, 0.0524], ["S", 0.1834, 0.9513, 0.992], ["S", 0.1876, 0.9521, 0.1092], ["Mo", 0.6813, 0.6159, 0.0532], ["S", 0.3494, 0.2847, 0.9933], ["S", 0.3489, 0.2822, 0.1121], ["Mo", 0.8499, 0.9508, 0.0524], ["S", 0.5148, 0.6145, 0.9943], ["S", 0.5158, 0.6172, 0.1123], ["Mo", 0.683, 0.1166, 0.0525], ["S", 0.3499, 0.7818, 0.9929], ["S", 0.351, 0.786, 0.1111], ["Mo", 0.8497, 0.4512, 0.0533], ["S", 0.5186, 0.1194, 0.9926], ["S", 0.5154, 0.117, 0.1104], ["Mo", 0.0176, 0.7841, 0.052], ["S", 0.6821, 0.4506, 0.9944], ["S", 0.6813, 0.4491, 0.1122], ["Mo", 0.0166, 0.2837, 0.0535], ["S", 0.6832, 0.9504, 0.9932], ["S", 0.6838, 0.9499, 0.111], ["O", 0.9606, 0.9172, 0.8858], ["Mg", 0.6408, 0.9454, 0.5988], ["Mg", 0.2669, 0.5949, 0.3058], ["Mg", 0.5712, 0.855, 0.809], ["Mg", 0.3212, 0.1379, 0.2671], ["Mg", 0.2085, 0.0627, 0.5465], ["O", 0.4047, 0.1925, 0.8015], ["Mg", 0.8443, 0.5676, 0.3108], ["N", 0.206, 0.8956, 0.7946], ["O", 0.1319, 0.7075, 0.6053], ["Mg", 0.9157, 0.0694, 0.527], ["Mg", 0.0702, 0.921, 0.3585], ["N", 0.1878, 0.1349, 0.3801], ["Mg", 0.4712, 0.2387, 0.5923], ["O", 0.138, 0.7443, 0.8761], ["Mg", 0.6693, 0.0324, 0.476], ["Mg", 0.0268, 0.5348, 0.8701], ["O", 0.4406, 0.2618, 0.3262], ["O", 0.8353, 0.4424, 0.8967], ["O", 0.8885, 0.2531, 0.6437], ["O", 0.313, 0.0433, 0.6081], ["O", 0.4984, 0.5972, 0.5305], ["N", 0.079, 0.4551, 0.428], ["Si", 0.7213, 0.5681, 0.7768], ["Mg", 0.8052, 0.4371, 0.4416], ["Mg", 0.5704, 0.4097, 0.2719], ["Mg", 0.0007, 0.7899, 0.4826], ["N", 0.9126, 0.2238, 0.2893], ["O", 0.2033, 0.9308, 0.4943], ["O", 0.9524, 0.9861, 0.7259], ["O", 0.5446, 0.1278, 0.5039], ["Mg", 0.4918, 0.5611, 0.8473], ["O", 0.0614, 0.3621, 0.8763], ["O", 0.039, 0.2233, 0.4813], ["O", 0.8019, 0.2427, 0.4539], ["Si", 0.315, 0.408, 0.6483], ["O", 0.1905, 0.1508, 0.8553], ["N", 0.6892, 0.7936, 0.6378], ["O", 0.0195, 0.8334, 0.6596], ["O", 0.2022, 0.4055, 0.3285], ["O", 0.6595, 0.5818, 0.3091], ["Mg", 0.8164, 0.0787, 0.2362], ["Mg", 0.5877, 0.2262, 0.3636], ["Mg", 0.8828, 0.8383, 0.5919], ["O", 0.633, 0.939, 0.7361], ["N", 0.8625, 0.6887, 0.7472], ["N", 0.3274, 0.4011, 0.7989], ["Mg", 0.83, 0.8088, 0.6929], ["Mg", 0.673, 0.4333, 0.866], ["Si", 0.7407, 0.2454, 0.6484], ["Mg", 0.1607, 0.0481, 0.6483], ["N", 0.1285, 0.5905, 0.7949], ["Si", 0.9654, 0.2835, 0.4432], ["O", 0.4652, 0.2645, 0.2223], ["Mg", 0.6185, 0.5222, 0.3808], ["Mg", 0.6573, 0.5964, 0.4956], ["O", 0.8128, 0.966, 0.4629], ["Si", 0.5286, 0.9825, 0.7063], ["O", 0.0587, 0.6203, 0.6946], ["O", 0.5202, 0.6692, 0.7741], ["Mg", 0.1234, 0.1737, 0.7365], ["Mg", 0.0934, 0.2061, 0.3145], ["O", 0.0003, 0.629, 0.4505], ["Si", 0.9925, 0.9205, 0.2531], ["N", 0.963, 0.8005, 0.2986], ["N", 0.4795, 0.0733, 0.7406], ["O", 0.6811, 0.2931, 0.5994], ["Mg", 0.385, 0.9355, 0.5098], ["O", 0.4014, 0.8273, 0.6847], ["Mg", 0.0452, 0.2323, 0.6175], ["Si", 0.509, 0.2548, 0.4849], ["O", 0.2247, 0.6384, 0.5058], ["Si", 0.3615, 0.2554, 0.3824], ["Mg", 0.5579, 0.618, 0.6001], ["O", 0.3061, 0.9467, 0.2587], ["O", 0.1922, 0.2478, 0.6695], ["N", 0.6645, 0.4102, 0.4966], ["N", 0.2192, 0.8643, 0.3717], ["Mg", 0.5384, 0.7446, 0.6964], ["N", 0.6315, 0.0643, 0.2188], ["O", 0.4692, 0.3729, 0.8744], ["O", 0.7534, 0.4104, 0.254], ["O", 0.7395, 0.4282, 0.3725], ["Mg", 0.5916, 0.2845, 0.7536], ["N", 0.573, 0.471, 0.7399], ["O", 0.2252, 0.0656, 0.7251], ["O", 0.8488, 0.5826, 0.6289], ["N", 0.9552, 0.451, 0.5295], ["O", 0.751, 0.4358, 0.7957], ["Mg", 0.4933, 0.9567, 0.2754], ["Mg", 0.1348, 0.5395, 0.5758], ["Si", 0.2247, 0.7597, 0.8218], ["Mg", 0.5448, 0.7524, 0.3987], ["N", 0.3547, 0.5289, 0.6989], ["O", 0.8438, 0.9179, 0.2432], ["Mg", 0.0145, 0.3791, 0.3459], ["Mg", 0.988, 0.1257, 0.8486], ["O", 0.6949, 0.6127, 0.8354], ["Mg", 0.9426, 0.548, 0.7547], ["N", 0.4513, 0.2001, 0.4225], ["Mg", 0.6597, 0.4639, 0.6666], ["Mg", 0.7582, 0.7835, 0.3043], ["N", 0.4703, 0.4148, 0.6269], ["N", 0.3791, 0.2468, 0.523], ["O", 0.4122, 0.418, 0.3979], ["Mg", 0.4092, 0.8885, 0.3855], ["O", 0.7217, 0.3305, 0.6956], ["N", 0.2271, 0.4307, 0.5989], ["Mg", 0.1432, 0.4105, 0.805], ["N", 0.0317, 0.0473, 0.5823], ["Mg", 0.2603, 0.0136, 0.4266], ["Si", 0.0121, 0.6816, 0.647], ["Si", 0.7938, 0.8479, 0.4188], ["Mg", 0.0285, 0.0938, 0.4268], ["O", 0.9516, 0.201, 0.3891], ["O", 0.5756, 0.7426, 0.8804], ["Mg", 0.1412, 0.9334, 0.864], ["Mg", 0.7533, 0.2584, 0.5324], ["N", 0.0537, 0.5676, 0.3107], ["O", 0.0494, 0.8799, 0.2006], ["O", 0.4891, 0.8668, 0.4541], ["O", 0.846, 0.7102, 0.5338], ["O", 0.9622, 0.8828, 0.4227], ["Mg", 0.4273, 0.72, 0.5123], ["Mg", 0.772, 0.8109, 0.8572], ["N", 0.7442, 0.8926, 0.3635], ["Mg", 0.8376, 0.0524, 0.7576], ["O", 0.751, 0.0773, 0.5461], ["Mg", 0.3446, 0.4012, 0.5445], ["Mg", 0.3242, 0.8707, 0.617], ["Mg", 0.05, 0.873, 0.7426], ["Mg", 0.6256, 0.2441, 0.2129], ["O", 0.3529, 0.6772, 0.3743], ["Mg", 0.236, 0.6353, 0.7174], ["Si", 0.3417, 0.2765, 0.8346], ["Mg", 0.2726, 0.4753, 0.3959], ["O", 0.1197, 0.08, 0.267], ["O", 0.4113, 0.7487, 0.2655], ["O", 0.5707, 0.0432, 0.3435], ["Si", 0.3284, 0.0456, 0.7648], ["Si", 0.0672, 0.5435, 0.4827], ["Mg", 0.1234, 0.6559, 0.3877], ["Mg", 0.7757, 0.0832, 0.3456], ["Mg", 0.9216, 0.3991, 0.261], ["O", 0.4471, 0.8557, 0.5663], ["O", 0.7851, 0.9755, 0.8261], ["O", 0.3881, 0.8125, 0.8281], ["N", 0.6694, 0.6812, 0.4293], ["Mg", 0.8237, 0.5226, 0.5555], ["O", 0.0123, 0.2224, 0.7816], ["O", 0.6181, 0.069, 0.6547], ["Si", 0.4387, 0.506, 0.7501], ["Mg", 0.1449, 0.7827, 0.2977], ["H", 0.2878, 0.931, 0.2228], ["H", 0.9865, 0.784, 0.1911], ["H", 0.582, 0.0002, 0.1886], ["H", 0.4298, 0.7334, 0.2312], ["H", 0.5316, 0.7791, 0.9021], ["H", 0.8272, 0.374, 0.9213], ["H", 0.9562, 0.91, 0.9222], ["H", 0.1167, 0.3738, 0.9061]]}, "definitions": "The barrier for holes is the channel's valence edge less the insulator's, and that for electrons is the insulator's conduction edge less the channel's. By our own rule, the glass's valence edge passes over one filled level for every 20 anions, which in oxides usually puts it 0.2 to 0.7 eV under the highest, and with nitrogen can put it further. Its conduction edge passes over up to as many empty levels that are spread over fewer than ten atoms.", "notes_on_the_results": {"why_null": "Most of this design's stacks have no gap, so charge can cross their interfaces and pin the line-up. The mean barriers are left null, as are those of each stack with no gap."}, "run_times": ["r²SCAN and HSE06 on the channel in our DFT code, 2 runs (3 to 12 atoms): 8 to 30 s each on 16 vCPUs (AMD EPYC, Intel Xeon).", "melt, quench and vibrations of the glass with PET-MAD, 6 runs (133 atoms): 2,337 to 3,149 s each on 4 vCPUs (AMD EPYC).", "r²SCAN relaxation of the glass in our DFT code, 6 runs (133 atoms): 149 to 361 s each on 16 vCPUs (AMD EPYC, Intel Xeon).", "levels of the glass in our DFT code, once with HSE06 and twice with dielectric-dependent PBE0, 6 runs (133 atoms): 225 to 472 s each on 16 vCPUs (AMD EPYC, Intel Xeon).", "melt and quench of the film with PET-MAD, 16 runs (161 atoms): 2,232 to 3,647 s each on 4 vCPUs (AMD EPYC).", "relaxation of the sheet on the film with PET-MAD and D3, 16 runs (197 atoms): 511 to 706 s each on 4 vCPUs (AMD EPYC).", "r²SCAN+rVV10 relaxation of the stack in our DFT code, 16 runs (197 atoms): 86 to 236 s each on 16 vCPUs (AMD EPYC, Intel Xeon)."]}